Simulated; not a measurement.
{"formula": "Na4NiTeO6", "space_group": "P-1", "property": "lattice thermal conductivity", "of": {"temperature_K": 300}, "method": {"name": "the phonons' Boltzmann equation with three-phonon, four-phonon and isotope scattering but none by spins, and wave-like tunnelling between branches, on forces from r²SCAN+U", "program": "The DFT code, phono3py 4.13 and FourPhonon 1.3, with our own scripts for the force constants", "known_error": "In our test of r²SCAN near 300 K on 44 crystals that are bonded in three dimensions, it lay typically 13% above single crystals' measured values and 50% above polycrystals', and one in ten was off by a factor of 2. None of those was a metal or a magnet, or held hydrogen."}, "notes": ["The conductivity is a mean over directions, for the perfect lattice as it is at 0 K, whether or not that survives to this temperature.", "The force constants were fitted to the forces in 142 randomly displaced supercells, with Born charges found by perturbation theory with PBEsol+U, on the crystal as relaxed in that, with a U of 6.2 eV on Ni.", "The forces are those of the ferromagnetic state that was calculated, at 0 K. Heat that the spins carry is left out, and so is their scattering of phonons. That scattering would lower the lattice's part, above all where the spins are disordered. In our test at 300 K, MnF₂, MnO and MnTe, and NiO and Fe₂O₃ with a U, came out at 0.7 to 1.4 times their measured conductivities, but Cr₂O₃ at 3.4 times.", "The strongest bonds set the cubic forces' share, which says little of a loosely held atom.", "The carriers' medians are weighted by the heat that each mode carries, and that of the free path needn't be the product of the other two. These medians follow whichever modes still carry the heat, so more scattering can raise them.", "Branches are counted from the lowest at each wavevector.", "The phonons' mesh has 245 wavevectors, and a listed mode's share of the heat is that of all its equivalent wavevectors together. The modes nearest Γ also stand for the longer waves that the mesh misses, so their shares, and those of the lowest frequencies, depend on the mesh.", "Tunnelling between branches is in the conductivity, and is left out of the shares of the heat and of the medians.", "An element's sites are numbered in the order in which the structure lists them.", "The heat capacity and the diffusivity too are the vibrations' alone.", "Wavevectors q are in the reciprocal axes of the conventional cell.", "The values leave out spin–orbit coupling.", "The remaining notes are on the crystal's structure and ground state.", "In our tests on oxides of divalent Mn or Ni, the gap in r²SCAN with a U was mostly too narrow, by up to 1.8 eV.", "r²SCAN+U can choose the wrong magnetic order, or give one to a crystal that really has none."], "caution": "The crystal's structure or ground state is in some doubt; see the notes after the results.", "structure": {"cell": {"a": 5.4, "b": 5.638, "c": 9.531, "alpha": 73.18, "beta": 89.73, "gamma": 80.6}, "sites": [["Na", "1a", 0, 0, 0], ["Na", "1f", 0.5, 0, 0.5], ["Na", "2i", 0.0072, 0.9938, 0.6568], ["Na", "2i", 0.2479, 0.4964, 0.9198], ["Na", "2i", 0.4802, 0.9944, 0.8307], ["Ni", "2i", 0.2499, 0.4973, 0.5827], ["Te", "2i", 0.2519, 0.5064, 0.2559], ["O", "2i", 0.0826, 0.287, 0.7678], ["O", "2i", 0.1272, 0.3041, 0.4441], ["O", "2i", 0.152, 0.288, 0.156], ["O", "2i", 0.3546, 0.7255, 0.08], ["O", "2i", 0.3747, 0.699, 0.3786], ["O", "2i", 0.4129, 0.7003, 0.6995]], "relaxed_in": "r²SCAN+U (U = 2.4 eV on Ni)", "starting_structure": "a measured one from the Crystallography Open Database"}, "values": {"conductivity_W_per_m_K": 2.7, "conductivity_by_axis_W_per_m_K": {"a": 3.2, "b": 2.2, "c": 2.5}, "principal_conductivities_W_per_m_K": [2.2, 2.5, 3.3], "isotopically_pure_conductivity_W_per_m_K": 2.7, "conductivity_in_100_nm_grains_W_per_m_K": 2.2, "conductivity_by_axis_within_one_100_nm_grain_W_per_m_K": {"a": 2.8, "b": 1.9, "c": 1.9}, "frequency_below_which_heat_is_carried_in_100_nm_grains_cm-1": {"50%": 87, "90%": 246}, "percent_of_heat_by_the_lowest_three_branches_in_100_nm_grains": 52, "lattice_thermal_diffusivity_mm2_per_s": 0.92, "isochoric_heat_capacity_MJ_per_m3_K": 2.88, "heat_carriers": {"median_free_path_nm": 14, "median_speed_km_per_s": 3.1, "median_lifetime_ps": 4.3, "percent_of_heat_capacity_that_carries_half_the_heat": 0.81}, "frequency_below_which_heat_is_carried_cm-1": {"50%": 78, "90%": 224}, "percent_of_heat_by_frequency_cm-1": {"0 to 50": 29, "50 to 100": 38, "100 to 150": 15, "150 to 200": 6, "200 to 250": 5, "250 to 300": 2, "300 to 350": 1, "over 350": 5}, "percent_of_heat_by_branch": {"1": 7, "2": 33, "3": 18, "4": 13, "5": 3, "6": 4, "7 to 72": 22}, "modes_that_carry_the_most_heat": [{"branch": 2, "at": "q = (0, 0, 1/5)", "equivalent_wavevectors": 2, "frequency_cm-1": 28, "speed_km_per_s": 3.8, "lifetime_ps": 47, "percent_of_heat": 5.6}, {"branch": 2, "at": "q = (0, 1/7, 1/5)", "equivalent_wavevectors": 2, "frequency_cm-1": 38, "speed_km_per_s": 3.8, "lifetime_ps": 28, "percent_of_heat": 4.0}, {"branch": 2, "at": "q = (1/7, 0, 0)", "equivalent_wavevectors": 2, "frequency_cm-1": 34, "speed_km_per_s": 3.7, "lifetime_ps": 25, "percent_of_heat": 3.8}, {"branch": 3, "at": "q = (0, 0, 1/5)", "equivalent_wavevectors": 2, "frequency_cm-1": 43, "speed_km_per_s": 5.7, "lifetime_ps": 14, "percent_of_heat": 3.6}, {"branch": 4, "at": "q = (1/7, 0, −1/5)", "equivalent_wavevectors": 2, "frequency_cm-1": 71, "speed_km_per_s": 5.7, "lifetime_ps": 9.0, "percent_of_heat": 2.6}, {"branch": 2, "at": "q = (1/7, 1/7, 0)", "equivalent_wavevectors": 2, "frequency_cm-1": 46, "speed_km_per_s": 4.0, "lifetime_ps": 15, "percent_of_heat": 2.4}, {"branch": 4, "at": "q = (1/7, 0, 1/5)", "equivalent_wavevectors": 2, "frequency_cm-1": 74, "speed_km_per_s": 5.7, "lifetime_ps": 6.6, "percent_of_heat": 1.8}, {"branch": 1, "at": "q = (1/7, 0, 0)", "equivalent_wavevectors": 2, "frequency_cm-1": 28, "speed_km_per_s": 3.2, "lifetime_ps": 11, "percent_of_heat": 1.2}], "heat_capacity_weighted_anharmonic_linewidth_percent_of_frequency": 2.7, "cubic_forces_at_classical_thermal_displacements_percent_of_harmonic": 16, "four_phonon_percent_of_heat_carrying_phonons_scattering": 9, "tunnelling_percent_of_conductivity": 15}, "ground_state": {"method": "r²SCAN+U", "program": "dft", "energy_above_hull_meV_per_atom": 0, "magnetic_order": "ferromagnetic", "kind_of_order_is_decided_in_this_method": false}, "notes_on_the_results": {"notes": ["The direction of the lowest principal value lies 15° from the normal to a and c.", "The conductivity would be 19% higher without four-phonon scattering, and unchanged in the relaxation-time approximation.", "Our own correction for the longest sound waves, which phono3py's mesh samples poorly, gives 12% of the conductivity.", "The grains' walls are taken to scatter every phonon. The conductivity in grains includes 0.41 W/(m K) of tunnelling, which was calculated again with the walls' scattering added to the modes' widths. The values by axis within one grain include tunnelling.", "Tunnelling isn't calculated again for the mean values without four-phonon scattering and with one isotope of each element, but is held at 0.41 W/(m K).", "By the fitted force constants, the lowest optical mode at Γ is 54 cm⁻¹, with 93% of its kinetic energy on Na (86% on Na1); and the lowest mode of the waves that double the cell, at q = (1/2, 0, 1/2), is 47 cm⁻¹, with 98% of its kinetic energy on Na (89% on Na1). A mode can be low because its atoms are heavy, so these shares needn't show which atom is held most loosely.", "A separate calculation of its harmonic spectrum, by frozen waves, found no imaginary mode at its own wavevectors.", "The remaining notes are on the crystal's structure and ground state.", "The magnetic order is undecided, since the lowest states are too close to rank with confidence.", "The gap depends on the order: in r²SCAN+U and on the same k-points, another state, with opposed spins and no net moment, has a gap that is 0.07 eV wider."]}, "run_times": {"this_property": ["Drawing of randomly displaced supercells: 4 s on 4 vCPUs (AMD EPYC).", "r²SCAN+U single point, 146 runs (spin-polarised): from 7 s (72 atoms, 3 k-points) to 85 s (120 atoms, 6 k-points) on 16 vCPUs, summing to 78 min.", "PBEsol+U single point, 2 runs (24 atoms, spin-polarised): 10 s (40 k-points) and 26 s (168 k-points) on 16 vCPUs (Intel Xeon).", "PBEsol+U relaxation (24 atoms, 40 k-points, spin-polarised, 6 steps): 38 s on 16 vCPUs (Intel Xeon).", "PBEsol+U single point with band energies, 2 runs (24 atoms, 168 k-points, spin-polarised): 32 s (bands at 156 k-points) and 37 s (bands at 22 k-points) on 16 vCPUs.", "PBEsol+U DFPT permittivity and Born charges with their ground state (24 atoms, 75 k-points, further k-points of its own for the field's response, spin-polarised): 3.1 min on 16 vCPUs (Intel Xeon).", "phono3py and FourPhonon, phonon Boltzmann transport with three-phonon scattering and randomly sampled four-phonon processes, after a fit of force constants to given forces (24 atoms, 245 three-phonon q-points): 18 min on 16 vCPUs (Intel Xeon).", "Together these used 27 vCPU-hours."]}}